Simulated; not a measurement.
{"formula": "Ba2Cu2FeO6", "space_group": "C2/m", "property": "magnetic ground state among collinear orders", "method": {"name": "r²SCAN+U (U = 3 eV on Cu and 2.5 eV on Fe)", "program": "dft", "known_error": "On oxides and halides with a U in our tests, it told rightly whether a magnet has a net moment or is an antiferromagnet in 158 of 184, missed measured ordered moments by 0.3 μB on average, and gave an order to 10 of 11 that really have none. Its competing phases and elements may have used any of our builds. Put on one zero, their energies agreed within 0.13 meV per atom in nine of ten, but about one magnetic run in fifty ended in another state."}, "notes": ["The moments are spins alone, and a site's is that within a sphere whose radius is about 0.4 of its atom's shortest bond.", "A label such as O2 counts that element's sites, in the structure's order.", "The polarisation is averaged over about 0.1 eV.", "With a U, an order of the d orbitals can distort a crystal far more than it really does."], "caution": "Some of these results are doubtful; see the notes after them.", "values": {"magnetic_order": "ferrimagnetic", "kind_of_order_is_decided_in_this_method": true, "net_moment_μB_per_formula_unit": 2.0, "magnetisation_T": 0.15, "site_moments_μB": {"Cu": -0.54, "Fe": 3.67, "O2": -0.15, "O1": -0.13}, "spin_polarisation_at_fermi_level_percent": 100, "whole_band_gap_of_the_insulating_spin_eV": 2.42, "list_of_orders": [{"order": "the ground state's order (spins opposed in none of the Cu–Cu pairs at 2.65 Å, all of the Cu–Fe pairs at 3.36 Å and all at 3.73 Å)", "energy_meV_per_magnetic_atom": -112}, {"order": "spins opposed in all of the Cu–Cu pairs at 2.65 Å, all of the Cu–Fe pairs at 3.36 Å and all at 3.73 Å", "energy_meV_per_magnetic_atom": -106}, {"order": "spins opposed in all of the Cu–Cu pairs at 2.65 Å, none of the Cu–Fe pairs at 3.36 Å and all at 3.73 Å", "energy_meV_per_magnetic_atom": -82}, {"order": "parallel spins", "energy_meV_per_magnetic_atom": 0}]}, "structure": {"cell": {"a": 10.198, "b": 5.725, "c": 6.695, "beta": 128.44}, "sites": [["Ba", "4i", 0.236, 0, 0.6752], ["Cu", "4i", 0.4047, 0, 0.249], ["Fe", "2a", 0, 0, 0], ["O", "4i", 0.2407, 0, 0.2824], ["O", "8j", 0.0165, 0.2374, 0.8007]], "relaxed_in": "r²SCAN+U (U = 3 eV on Cu and 2.5 eV on Fe)", "starting_structure": "a calculated one from the Alexandria database"}, "ground_state": {"method": "r²SCAN+U", "program": "dft", "energy_above_hull_meV_per_atom": 148}, "notes_on_the_results": {"notes": ["By their coarse meshes of k-points, the list's energies can be several meV off.", "The crystal's relaxation began in space group R-3m with 11 atoms in the primitive cell, and didn't keep that symmetry.", "Spins are parallel out to 2.64 Å, and opposed in all of the Cu–Fe pairs at 3.35 Å and in all at 3.73 Å. The pairs that O bridges at over 140° are Cu–O–Fe at 3.73 Å (156°), all opposed.", "This is the lowest state found from 27 collinear starts. The list's distances and energies, per Cu or Fe atom, are from rougher runs with fewer k-points, on one structure close to the final one. With the two compared states relaxed and with the full k-points, this state lies 54 meV per Cu or Fe atom below parallel spins. The list leaves out further states, from −75 up.", "The electrons with a U may settle in several states, and this is the lowest that a search found in this cell. The orbitals with a U have less symmetry than the starting structure, and the atoms were free to follow. A run that starts from free atoms' orbitals, with high parallel spins, ends instead in another metallic state. That lies 10 meV per atom above the lowest state that a search of the orbitals finds, with both on a starting guess that a learned potential had relaxed and DFT hadn't.", "It is a half-metal, with its gap in the minority spin.", "The crystal comes out as a metal with its U, which suits insulators: a U favours moments, and an order of charges or orbitals that would open a gap can be missed."]}}